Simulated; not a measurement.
{"formula": "LiLa4RhO8", "space_group": "Cmmm", "property": "relaxed structure and formation energy", "method": {"name": "r²SCAN", "program": "dft", "known_error": "On oxides and halides in our tests, it missed measured formation enthalpies by 0.07 eV per atom and volumes by 1% on average. Its competing phases and elements may have used any of our builds. Put on one zero, their energies agreed within 0.13 meV per atom in nine of ten, but about one magnetic run in fifty ended in another state."}, "notes": ["A learned potential took the relaxation's first steps, and DFT finished it. No distortion of lower symmetry was looked for, except any that an order of spins or orbitals brings, so the crystal may be unstable against one.", "The hull is built from a list of measured and predicted phases of these elements, in the same method. Most of those were relaxed by a learned potential and then loosely by DFT, which in a few left the potential's cell as it was.", "In our tests the cohesive energies of 22 transition metals missed by 0.4 eV per atom on average, and a compound carries its elements' errors in proportion.", "A label such as La1 counts that element's sites, in the structure's order.", "The formation energy is relative to bcc Li, double hcp La, fcc Rh and O₂ molecules.", "Its gap is called direct or indirect in the zone of the magnetic cell, which is twice as large as the crystal's primitive cell and folds its bands.", "The calculation leaves out spin–orbit coupling, which is strong on Rh, and can change or remove the moments, and with them the order and any gap.", "r²SCAN can choose the wrong magnetic order, or give one to a crystal that really has none."], "caution": "Some of these results are doubtful; see the notes after them.", "values": {"formation_energy_eV_per_atom": -3.024, "energy_above_hull_meV_per_atom": 17, "cohesive_energy_eV_per_atom": 6.27, "band_gap_eV": 0.52, "gap_is_direct": false, "least_direct_gap_eV": 0.53, "density_g_per_cm3": 6.42, "volume_Å3_per_atom": 14.66, "magnetic_order": "antiferromagnetic", "kind_of_order_is_decided_in_this_method": true, "net_moment_μB_per_formula_unit": 0.0, "dimensions_of_bonding": 3, "is_polar": false, "nearest_neighbours_Å": {"Rh–O": 1.97, "Li–O": 2.08, "La–O": 2.38}, "neighbours": {"Li": "4 O at 2.08 Å [LiO₄ square]", "La1": "8 O (4 at 2.38 and 4 at 2.76 Å) [LaO₈ cube]", "La2": "8 O (4 at 2.39 and 4 at 2.75 Å) [LaO₈ cube]", "Rh": "4 O at 1.97 Å [RhO₄ square]", "O1": "4 La (2 at 2.38 and 2 at 2.39 Å)", "O2": "1 Rh at 1.97 Å, 1 Li at 2.08 Å and 4 La (2 at 2.75 and 2 at 2.76 Å)"}, "shortest_distances_of_other_pairs_Å": {"La–Rh": 3.4, "Li–La": 3.41, "La–La": 3.72}, "lowest_mixture_of_other_formulas": [{"formula": "La2O3", "space_group": "P-3m1", "share_of_atoms": 0.683, "formation_energy_eV_per_atom": -3.683, "structure_is_from": "the Materials Project"}, {"formula": "Li23Rh17O40", "space_group": "P-1", "share_of_atoms": 0.248, "formation_energy_eV_per_atom": -1.508, "structure_is_by_analogy": true}, {"formula": "LaRhO3", "space_group": "Pnma", "share_of_atoms": 0.062, "formation_energy_eV_per_atom": -2.389, "structure_is_from": "the Materials Project"}, {"formula": "Rh", "share_of_atoms": 0.006}], "energy_above_that_mixture_meV_per_atom": 15}, "structure": {"cell": {"a": 5.746, "b": 12.536, "c": 5.697}, "sites": [["Li", "2a", 0, 0, 0], ["La", "4i", 0, 0.3517, 0], ["La", "4j", 0, 0.1503, 0.5], ["Rh", "2c", 0.5, 0, 0.5], ["O", "8m", 0.25, 0.25, 0.2477], ["O", "8o", 0.2548, 0, 0.2592]], "relaxed_in": "r²SCAN", "before_relaxation": {"source": "a calculated one, made by putting other elements into a structure from the Materials Project or the Crystallography Open Database and relaxing it with the learned potential PET-OMat", "space_group": "Cmmm", "cell": {"a": 5.733, "b": 12.616, "c": 5.737}, "sites": [["Li", "2a", 0, 0, 0], ["La", "4i", 0, 0.3508, 0], ["La", "4j", 0, 0.1509, 0.5], ["Rh", "2c", 0.5, 0, 0.5], ["O", "8m", 0.25, 0.25, 0.2479], ["O", "8o", 0.256, 0, 0.2561]]}}, "notes_on_the_results": {"notes": ["Through its 4 O, Li shares edges with 8 La, and corners with 4 Rh. Through its 8 O, each La shares a face with 1 La, edges with 2 Li, 8 La and 2 Rh, and corners with 4 La. Through its 4 O, Rh shares edges with 8 La, and corners with 4 Li.", "The crystal lies 17 meV per atom above another structure of this formula, one built by analogy with a form of LiLa₄NiO₈, in space group Cmmm too but with its atoms arranged differently. That structure has a formation energy of −3.041 eV per atom and 13.4 Å³ per atom, and is listed with 14 atoms in its primitive cell. On its own mesh of k-points, that structure's gap is 1.4 eV in r²SCAN.", "Without a U, the gap in r²SCAN of a compound with moments on an open d shell can be several times too narrow."]}, "run_times": {"relaxation_and_ground_state": ["r²SCAN single point, 6 runs (spin-polarised): from 12 s to 36 s (both of those: 28 atoms, 48 k-points, light settings) on 4 vCPUs, summing to 2.2 min.", "r²SCAN single point (28 atoms, 128 k-points, spin-polarised): 37 s on 16 vCPUs (AMD EPYC).", "r²SCAN relaxation (14 atoms, 96 k-points, spin-polarised, 6 steps): 36 s on 4 vCPUs (Intel Xeon 6975P-C).", "r²SCAN single point, 3 runs (14 atoms, light settings): from 13 s (96 k-points) to 20 s (128 k-points, spin-polarised) on 4 vCPUs (Intel Xeon), summing to 51 s.", "r²SCAN single point, 3 runs (28 atoms, spin-polarised, light settings): from 8 s (64 k-points) to 30 s (72 k-points) on 16 vCPUs, summing to 53 s.", "r²SCAN single point with band energies, 2 runs (28 atoms, 128 k-points, spin-polarised): 47 s (bands at 41 k-points) and 68 s (bands at 105 k-points) on 16 vCPUs (AMD EPYC).", "Together these used 69 vCPU-minutes."]}}